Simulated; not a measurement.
{"material": "amorphous SiO₂/largely crystalline HfO₂ with an oxide layer of 50% La and 50% W, at 10.9×10¹⁴ cations/cm²", "family": "thinner and thicker dipole layers between amorphous silica and largely crystalline hafnia", "design": {"dopant": "W", "codopant": "La", "share": 50, "cations": 12}, "added_cations_1e14_per_cm2": {"La": 5.44, "W": 5.44}, "method": "Learned potentials made this structure. NEP89 quenched the two films, and PET-MAD relaxed them, and then, with every mass set to 25 u, melted the middle of the stack at 5000 K, held it at 3200 K for 4.5 ps, cooled it to 1400 K in 9 ps and then to 100 K, and relaxed it. r²SCAN at 500 eV (PAW, Γ point, dipole correction) then relaxed it for up to 12 steps, towards 0.12 eV/Å. Atoms tagged 0 stayed where the potentials put them, and those tagged 2 moved as one body. The undoped stacks' and crystalline oxides' values were calculated beforehand in the DFT code, with the same PAW files. A threshold shift is the vacuum step of a blank, which is the same stack with a layer of HfO₂, less this stack's. The blank's layer has as many cations as this one. What HSE06 adds to the blank is taken from a blank with eight. No cell was tested for whether bonds still join the silica to the hafnia.", "check_against_measurements": "At this dose the method failed its check. With La, Al and Y, mean shifts from the blank were 0.37 V off, where predicting no shift gives 0.29, though the three came out in the measured order. From the stack with no layer, which wasn't the check's zero, they were 0.20 V off. The measured values were interpolated or scaled from other doses, and the other elements and quantities are unchecked at this one. Measured with La alone, in other stacks: −55 mV for each 10¹⁴/cm² (Suarez-Segovia et al., IEEE Electron Device Letters), and −0.35 V from a cap of unknown dose (Sato et al., VLSI Symposium 2008). No measured shift was compared for W.", "limits": "There is no silicon channel, gate metal or fixed charge, and the layer was put at the interface by hand. The potentials have no explicit long-range electrostatics. PET-MAD's energies favour large dipoles more than r²SCAN's do, so it probably exaggerates differences between layers. The slab's free faces can set its gap. The melt's height is fixed by an assumed volume for each oxide, which the added thickness mostly repeats.", "note": "This is one small glass. Its step scatters from glass to glass by 0.6 to 1.2 V, depending on the layer, so only the mean of many is a prediction. A state's shares are as the DFT code divides it among the atoms, and another division would give other shares.", "zero_of_the_shifts": "The blank only adds HfO₂ to HfO₂, which should shift nothing, yet its vacuum step lies 0.41 ± 0.05 V from that of the stack with no layer, for an unknown cause. So the zero of these shifts is unsure by about that much, and those from the blank were mostly more negative than the measured ones.", "threshold_shift_of_all_cells_V": {"mean": -0.725, "standard_error": 0.071, "cells": 125, "mean_from_the_stack_with_no_layer": -0.318}, "r2SCAN": {"vacuum_step_hafnia_less_silica_eV": -1.529, "slab_gap_eV": 3.233, "highest_filled_state_shares": {"O": 0.95, "Si": 0.01, "Hf": 0.01, "W": 0.01, "La": 0.02}, "lowest_empty_state_shares": {"O": 0.38, "Si": 0.0, "Hf": 0.09, "W": 0.52, "La": 0.0}, "threshold_shift_V": 0.46, "largest_force_left_eV_per_angstrom": 0.129, "dopants": {"La": {"effective_coordination_number": 4.93, "oxygen_bond_angstrom": 2.408, "share_of_its_oxygens_on_Si": 0.37, "share_of_its_oxygens_on_Hf": 0.26}, "W": {"effective_coordination_number": 4.2, "oxygen_bond_angstrom": 1.811, "share_of_its_oxygens_on_Si": 0.08, "share_of_its_oxygens_on_Hf": 0.5}}, "Si_O_Si_bridges": 43, "oxygens_on_one_Si": 10, "O_O_bonds": 0}, "HSE06_on_that_structure": {"vacuum_step_hafnia_less_silica_eV": -1.667, "slab_gap_eV": 4.309}, "structure_from_the_learned_potentials": {"cell_angstrom": [10.5, 10.5, 32.0], "elements": "O O Si O Si O Si O O O O Si O Si O O Si O O O O O O Si O O O O Si O O O Si Si Si O O Si O O Si O Si O O Si Si O O Si O Si Si O Si Si O O O O O O O O O O O Si O O Si Si O O Hf Hf O O O Hf Hf O O O O Hf Hf O Hf O Hf Hf O O O O O O O Hf Hf O O O O O O O O O Hf Hf O O O Hf Hf O O Hf O Hf O O O O Hf O Hf Hf O Hf Hf O O O O O Hf O Hf O O O O O W O La O O O W La W O W O O O O O O W La O O O O O O La O W O La La O O O O O O", "tags": "000011001110110101010000001100001000010110110011101011110100011001001010111221221112122122212111212211112111122112121222212221112221122212121221111111111111111111111111111111111111111", "positions_angstrom": [[2.664, 7.051, 7.526], [5.564, 3.476, 7.998], [6.219, 0.589, 7.028], [2.446, 10.055, 8.938], [4.375, 3.862, 11.88], [4.178, 9.138, 15.806], [6.163, 3.412, 6.497], [1.375, 8.033, 5.494], [6.402, 1.36, 10.868], [6.792, 6.892, 10.142], [9.951, 8.336, 11.706], [8.824, 4.387, 7.315], [4.834, 6.084, 16.513], [8.713, 10.451, 16.638], [7.292, 1.156, 8.14], [2.786, 4.27, 11.896], [5.41, 6.345, 6.004], [4.196, 7.303, 9.75], [6.736, 7.254, 5.694], [0.306, 10.273, 10.164], [0.376, 8.959, 7.745], [8.032, 5.595, 7.995], [9.531, 3.603, 8.556], [0.558, 3.048, 8.578], [3.46, 4.846, 8.576], [6.916, 9.828, 6.293], [1.249, 8.228, 15.625], [8.349, 10.184, 10.469], [0.179, 8.973, 6.147], [4.008, 6.889, 5.31], [3.392, 2.081, 8.598], [5.607, 4.732, 5.68], [1.224, 4.231, 11.383], [7.649, 8.38, 6.485], [3.836, 6.4, 8.453], [9.908, 4.815, 6.175], [5.872, 1.86, 6.031], [9.726, 9.974, 11.345], [5.21, 6.528, 7.602], [1.27, 7.868, 9.88], [6.353, 1.769, 12.494], [7.77, 8.082, 8.096], [5.562, 7.965, 10.392], [9.365, 6.657, 9.838], [9.162, 8.438, 5.848], [3.307, 0.58, 7.975], [7.975, 6.806, 9.04], [5.982, 9.456, 9.861], [0.785, 5.844, 11.36], [0.934, 4.253, 6.069], [4.863, 2.584, 12.766], [4.21, 3.451, 8.862], [7.009, 0.301, 9.807], [8.752, 9.17, 15.666], [1.074, 9.301, 9.148], [5.08, 6.64, 13.068], [0.987, 2.714, 5.448], [4.715, 3.504, 10.371], [1.383, 4.032, 7.599], [1.86, 5.415, 5.436], [4.829, 0.07, 7.724], [1.135, 3.296, 10.064], [9.93, 0.39, 12.616], [2.594, 0.757, 6.52], [7.766, 3.491, 6.516], [7.445, 2.927, 12.78], [0.278, 0.039, 5.64], [2.464, 6.873, 5.906], [5.26, 7.902, 11.993], [0.528, 1.597, 7.829], [0.092, 7.187, 10.736], [1.073, 1.298, 6.299], [7.21, 7.18, 19.877], [9.27, 7.157, 18.189], [8.75, 5.301, 22.471], [2.262, 8.678, 26.27], [0.791, 8.681, 24.876], [3.111, 4.124, 17.629], [8.762, 8.69, 24.669], [2.264, 1.676, 26.269], [5.838, 0.097, 21.123], [9.839, 10.359, 23.068], [8.919, 5.183, 16.784], [1.116, 10.43, 26.69], [6.428, 6.794, 13.985], [2.263, 5.174, 26.267], [10.179, 3.428, 25.154], [9.598, 3.472, 22.955], [7.516, 5.18, 26.254], [3.561, 6.927, 26.639], [4.926, 6.929, 25.164], [8.775, 8.646, 22.594], [3.56, 10.428, 26.645], [9.9, 1.372, 20.743], [7.256, 9.734, 22.193], [1.561, 8.192, 22.182], [8.762, 1.679, 24.672], [4.853, 3.43, 23.001], [0.794, 5.177, 24.871], [4.924, 10.429, 25.166], [10.079, 6.946, 16.242], [6.122, 2.44, 19.093], [4.669, 0.017, 23.072], [2.379, 0.121, 21.849], [3.508, 8.683, 24.684], [9.74, 5.942, 20.758], [9.997, 6.893, 23.004], [2.253, 3.372, 22.532], [6.724, 5.162, 18.312], [6.038, 8.68, 24.87], [4.927, 3.428, 25.163], [3.428, 4.955, 22.575], [7.349, 6.853, 22.51], [6.04, 1.677, 24.877], [2.133, 0.308, 14.712], [10.181, 6.929, 25.152], [3.391, 8.937, 22.593], [8.813, 6.932, 26.622], [6.37, 10.427, 26.688], [7.515, 8.68, 26.255], [8.766, 5.181, 24.669], [8.753, 5.231, 18.958], [1.116, 3.429, 26.69], [8.811, 10.432, 26.632], [3.512, 1.676, 24.683], [9.515, 3.707, 14.782], [5.72, 6.949, 21.201], [9.139, 1.381, 15.983], [7.518, 1.678, 26.26], [10.178, 10.432, 25.157], [3.56, 3.424, 26.639], [3.313, 1.732, 22.583], [8.986, 1.611, 22.384], [6.04, 5.18, 24.869], [6.371, 3.432, 26.685], [1.118, 6.926, 26.685], [4.331, 6.948, 22.925], [8.811, 3.43, 26.625], [5.963, 3.317, 21.009], [3.512, 5.175, 24.683], [8.296, 8.692, 19.11], [0.794, 1.68, 24.874], [6.372, 6.931, 26.683], [7.062, 0.216, 16.89], [4.564, 1.773, 21.034], [1.046, 5.712, 16.414], [5.755, 6.623, 17.907], [7.669, 4.452, 20.91], [8.135, 4.984, 13.396], [0.519, 2.904, 16.67], [3.672, 6.632, 13.801], [5.277, 5.144, 12.357], [2.438, 9.559, 15.924], [1.614, 5.604, 14.178], [8.717, 3.312, 16.409], [9.44, 10.098, 18.049], [5.766, 0.98, 18.098], [2.027, 5.777, 21.282], [7.059, 1.815, 21.799], [4.569, 0.093, 19.011], [4.812, 8.783, 21.161], [9.702, 6.425, 14.382], [2.041, 10.241, 17.491], [1.414, 3.694, 17.985], [6.431, 9.143, 14.812], [2.519, 3.589, 14.662], [4.65, 6.964, 19.254], [0.31, 3.707, 12.569], [4.884, 5.08, 21.1], [1.311, 7.786, 19.498], [4.792, 1.619, 16.768], [0.932, 0.174, 19.744], [7.044, 3.404, 15.864], [0.804, 7.056, 20.973], [1.659, 2.354, 19.127], [4.412, 3.743, 15.702], [0.432, 1.891, 14.09], [6.725, 8.064, 17.392], [0.327, 4.81, 18.883], [9.607, 8.656, 20.704], [8.707, 3.225, 18.248], [6.37, 0.456, 13.441], [7.004, 10.272, 19.488]]}, "structure_after_r2SCAN": {"cell_angstrom": [10.5, 10.5, 32.0], "elements": "O O Si O Si O Si O O O O Si O Si O O Si O O O O O O Si O O O O Si O O O Si Si Si O O Si O O Si O Si O O Si Si O O Si O Si Si O Si Si O O O O O O O O O O O Si O O Si Si O O Hf Hf O O O Hf Hf O O O O Hf Hf O Hf O Hf Hf O O O O O O O Hf Hf O O O O O O O O O Hf Hf O O O Hf Hf O O Hf O Hf O O O O Hf O Hf Hf O Hf Hf O O O O O Hf O Hf O O O O O W O La O O O W La W O W O O O O O O W La O O O O O O La O W O La La O O O O O O", "tags": "000011001110110101010000001100001000010110110011101011110100011001001010111221221112122122212111212211112111122112121222212221112221122212121221111111111111111111111111111111111111111", "positions_angstrom": [[2.664, 7.051, 7.526], [5.564, 3.476, 7.998], [6.219, 0.589, 7.028], [2.446, 10.055, 8.938], [4.24, 3.811, 11.884], [3.734, 8.878, 15.909], [6.163, 3.412, 6.497], [1.375, 8.033, 5.494], [6.202, 1.281, 10.795], [6.781, 6.847, 10.13], [9.901, 8.365, 11.686], [8.824, 4.387, 7.315], [4.288, 5.761, 16.411], [8.286, 10.131, 16.606], [7.292, 1.156, 8.14], [2.665, 4.239, 11.939], [5.41, 6.345, 6.004], [4.182, 7.283, 9.758], [6.736, 7.254, 5.694], [0.264, 10.285, 10.134], [0.376, 8.959, 7.745], [8.032, 5.595, 7.995], [9.531, 3.603, 8.556], [0.558, 3.048, 8.578], [3.46, 4.846, 8.576], [6.916, 9.828, 6.293], [0.878, 7.913, 15.681], [8.298, 10.23, 10.471], [0.179, 8.973, 6.147], [4.008, 6.889, 5.31], [3.392, 2.081, 8.598], [5.607, 4.732, 5.68], [1.116, 4.252, 11.408], [7.649, 8.38, 6.485], [3.836, 6.4, 8.453], [9.908, 4.815, 6.175], [5.872, 1.86, 6.031], [9.681, 9.997, 11.316], [5.21, 6.528, 7.602], [1.258, 7.888, 9.896], [6.129, 1.679, 12.42], [7.77, 8.082, 8.096], [5.557, 7.931, 10.389], [9.364, 6.663, 9.826], [9.162, 8.438, 5.848], [3.307, 0.58, 7.975], [7.972, 6.804, 9.034], [5.983, 9.393, 9.817], [0.747, 5.878, 11.382], [0.934, 4.253, 6.069], [4.64, 2.482, 12.726], [4.21, 3.451, 8.862], [6.952, 0.278, 9.778], [8.273, 8.859, 15.626], [1.066, 9.313, 9.15], [4.963, 6.58, 13.041], [0.987, 2.714, 5.448], [4.656, 3.514, 10.382], [1.383, 4.032, 7.599], [1.86, 5.415, 5.436], [4.829, 0.07, 7.724], [1.085, 3.31, 10.083], [9.889, 0.418, 12.575], [2.594, 0.757, 6.52], [7.766, 3.491, 6.516], [7.191, 2.869, 12.624], [0.278, 0.039, 5.64], [2.464, 6.873, 5.906], [5.265, 7.852, 11.988], [0.528, 1.597, 7.829], [0.069, 7.216, 10.742], [1.073, 1.298, 6.299], [6.43, 6.857, 19.747], [8.608, 6.787, 18.092], [7.964, 4.96, 22.359], [1.346, 8.408, 26.156], [-0.124, 8.411, 24.762], [2.677, 3.794, 17.676], [7.847, 8.419, 24.555], [1.348, 1.406, 26.155], [4.909, -0.277, 20.927], [8.707, 10.08, 22.914], [8.497, 4.799, 16.659], [0.201, 10.159, 26.576], [6.265, 6.696, 14.011], [1.347, 4.904, 26.153], [9.264, 3.157, 25.04], [8.86, 3.185, 22.925], [6.601, 4.91, 26.14], [2.645, 6.657, 26.526], [4.01, 6.659, 25.05], [7.814, 8.269, 22.468], [2.644, 10.157, 26.531], [9.127, 1.158, 20.635], [6.031, 8.758, 21.792], [0.61, 8.032, 22.042], [7.847, 1.409, 24.558], [4.048, 3.125, 22.904], [-0.121, 4.907, 24.757], [4.008, 10.158, 25.052], [9.691, 6.581, 16.269], [5.489, 2.171, 18.983], [3.823, -0.278, 22.93], [1.491, -0.074, 21.796], [2.593, 8.412, 24.57], [8.964, 5.59, 20.658], [9.112, 6.648, 22.902], [1.493, 3.169, 22.333], [6.182, 4.851, 18.172], [5.122, 8.41, 24.756], [4.011, 3.158, 25.05], [2.69, 4.738, 22.422], [6.518, 6.373, 22.426], [5.125, 1.407, 24.763], [1.709, 0.073, 14.824], [9.266, 6.659, 25.038], [2.459, 8.69, 22.47], [7.898, 6.662, 26.508], [5.454, 10.156, 26.574], [6.6, 8.41, 26.142], [7.85, 4.91, 24.555], [8.214, 4.811, 18.805], [0.2, 3.159, 26.576], [7.896, 10.161, 26.518], [2.597, 1.405, 24.569], [8.963, 3.324, 14.624], [4.949, 6.857, 21.118], [8.857, 1.027, 16.003], [6.602, 1.407, 26.146], [9.262, 10.161, 25.043], [2.645, 3.154, 26.526], [2.499, 1.512, 22.457], [8.148, 1.411, 22.217], [5.125, 4.91, 24.756], [5.455, 3.162, 26.571], [0.203, 6.656, 26.571], [3.514, 6.732, 22.841], [7.895, 3.16, 26.511], [5.18, 2.988, 20.943], [2.596, 4.904, 24.569], [7.572, 8.316, 18.951], [-0.122, 1.41, 24.761], [5.456, 6.66, 26.569], [6.66, -0.03, 16.846], [3.736, 1.507, 20.889], [0.706, 5.415, 16.505], [5.168, 6.317, 17.839], [6.998, 3.871, 20.926], [8.028, 4.867, 13.14], [0.101, 2.761, 16.5], [3.515, 6.726, 13.666], [5.143, 5.083, 12.366], [2.006, 9.303, 16.016], [1.536, 5.622, 14.272], [8.298, 2.908, 16.289], [8.906, 9.705, 18.046], [5.276, 0.654, 18.046], [1.253, 5.634, 21.251], [6.192, 1.295, 21.697], [3.994, -0.154, 18.963], [3.663, 8.518, 20.914], [9.556, 6.139, 14.372], [1.552, 9.942, 17.588], [0.922, 3.534, 17.886], [5.996, 9.028, 14.739], [2.275, 3.483, 14.64], [3.973, 6.623, 19.116], [0.132, 3.767, 12.56], [4.239, 4.842, 21.058], [0.507, 7.534, 19.377], [4.309, 1.138, 16.642], [0.209, -0.016, 19.631], [6.593, 2.859, 15.884], [-0.041, 6.826, 20.844], [0.984, 2.136, 18.993], [4.1, 3.36, 15.806], [0.318, 1.892, 14.078], [6.094, 7.805, 17.333], [-0.181, 4.616, 18.842], [8.762, 8.268, 20.646], [8.274, 2.855, 18.158], [6.141, 0.379, 13.374], [6.358, 9.987, 19.401]]}, "run_times": ["melt and quench of 2 cells with the learned potential PET-MAD, 64 runs (183 atoms): 2,870 to 6,989 s each on 4 vCPUs (AMD EPYC, Intel Xeon).", "r²SCAN relaxation, 127 runs (183 atoms): 169 to 1,057 s each on 16 vCPUs (AMD EPYC, Intel Xeon).", "HSE06 single point, 3 runs (183 atoms): 567 to 1,254 s each on 16 vCPUs (AMD EPYC, Intel Xeon)."]}